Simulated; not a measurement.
{"formula": "Y2UO6", "space_group": "Immm", "property": "Bader charges", "method": {"name": "r²SCAN, with Bader's analysis of the density", "program": "our DFT code", "known_error": "In our tests on over 100 crystals, our DFT code's and VASP's mean charges of an element differed by 0.01 e in the median, and by about 0.3 e at most, in perchlorates, where our DFT code's match a calculation with all the electrons."}, "notes": ["A Bader charge is not an oxidation state: in a salt it's usually smaller, and in an alloy it also counts how the atoms share the space.", "Our own script averages the atoms' charges, and gives any maximum of the density on a bond between two like atoms of a non-metal or metalloid to those atoms.", "The values leave out spin–orbit coupling.", "The remaining notes are on the crystal's structure and ground state.", "Where empty 5f levels set the gap, that in r²SCAN can be far narrower than a hybrid functional's, and we haven't tested it against measurement."], "values": {"mean_charges_e": {"Y": 2.27, "U": 2.99, "O": -1.26}, "mean_basin_volumes_Å3": {"Y": 11.8, "U": 13.7, "O": 12.5}}, "structure": {"cell": {"a": 3.818, "b": 5.324, "c": 11.053}, "sites": [["Y", "4i", 0, 0, 0.3335], ["U", "2a", 0, 0, 0], ["O", "4h", 0, 0.2672, 0.5], ["O", "8l", 0, 0.241, 0.1563]], "relaxed_in": "r²SCAN", "starting_structure": "a calculated one from the Alexandria database"}, "ground_state": {"method": "r²SCAN", "program": "our DFT code", "energy_above_hull_meV_per_atom": 0, "magnetic_order": "none"}, "run_times": {"this_property": ["Our DFT code, r²SCAN single point with Bader charges (9 atoms, 320 k-points): 10 s on 4 vCPUs (AMD EPYC)."]}}